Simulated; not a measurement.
{"material": "amorphous Al₆₂Zr₃₈ oxide", "family": "amorphous high-κ oxides", "design": {"base": "Al", "second": "Zr", "second_percent": 38, "third": null, "third_percent": 0, "fourth": null, "fourth_percent": 0, "nitrogen": 0}, "nominal_atomic_percent": {"Al": 23.05, "O": 62.83, "Zr": 14.13}, "method": "The learned potential PET-MAD-S 1.6 cooled 6 melts of about 100 atoms (starting temperature 3500 to 3900 K) at 77 to 86 K/ps, with its pressure corrected to DFT's, to 45% of their starting temperature, and then to 300 K in a few ps. r²SCAN+rVV10 then relaxed each glass's atoms and volume at 0 K. Springs kept the hot anions from pairing. So fast a quench leaves more disorder than a real glass has, and the composition may really crystallise or unmix. VASP then calculated the cells in r²SCAN+rVV10 at one k-point, without spin. A cell counts as relaxed if no force is over 0.15 eV/Å. A learned potential proposes how the ions follow a strain or a field, and directions in which it slides are pinned. That can leave one cell's modulus a fifth too high. The moduli are Voigt's averages, an upper bound. Neighbours are counted within 1.32 times the cation's usual distance to its three nearest anions, and their means are over the cations. The mean bond length averages each kind of bond's median. The formation energy is from the elements' crystals and molecules, whose runs had their own cutoff and k-meshes, with no correction. The electrons' responses are plain r²SCAN's. The spectrum is of independent electrons on a finer mesh, with the empty bands raised by HSE06's shift. Tauc's line is fitted where α is 30,000 to 200,000 per cm, and no gap is given where it ends well below the cells' lowest transitions. The index is at 633 nm, from ε∞ in a finite field, with that spectrum's dispersion.", "check_against_measurements": {"summary": "Against measurements on dense films and bulk glasses of oxides and oxynitrides, this method's mean error, and its root-mean-square error in a change, were: density 1% low and 5% (45 cases); Young's modulus 18% low and 21% (29 cases); index 1% high and 3% (34 cases); dielectric constant κ 3% low and 37% (76 cases); Tauc gap 13% low and 23% (31 cases, and 1 with no value). Over amorphous materials of all sorts, they were 1% high and 2% for 50 bond lengths, and 1% high and 13% for 53 coordination numbers. No formation energy or thermal conductivity was compared.", "properties": {"density": {"bar": "met", "least_change_taken_as_resolved": "12%"}, "Young's modulus": {"bar": "missed, with an error in a change of 21% (23% among films), against a bar of 11% and 64% for predicting no change", "least_change_taken_as_resolved": "26%"}, "refractive index": {"bar": "missed, with an error in a change of 4.1% among films, against a bar of 3.5% and 19% for predicting no change", "least_change_taken_as_resolved": "7%"}, "dielectric constant κ": {"bar": "missed, with an error in a change of 37% (45% among films), against a bar of 15% and 90% for predicting no change", "least_change_taken_as_resolved": "57%"}, "Tauc gap": {"bar": "missed, with an error in a change of 23%, against a bar of 9% and 39% for predicting no change", "least_change_taken_as_resolved": "26%"}, "mean bond length": {"bar": "missed, with an error in a change of 2.7% among films, against a bar of 2% and 22% for predicting no change", "least_change_taken_as_resolved": "4%"}, "mean coordination number": {"bar": "missed, with an error in a change of 13% (15% among films), against a bar of 10% and 69% for predicting no change", "least_change_taken_as_resolved": "17%"}}}, "known_limit": "In the comparison with measurements, five of nine films with much La or Zr had a calculated κ of 1.6 to 1.8 times the measured one, though two of LaLuO₃ had a third too little. So a rise in κ that comes from adding either may not be real.", "density_g_per_cm3": {"mean": 4.239, "standard_error": 0.018, "cells": 6}, "youngs_modulus_gpa": {"mean": 146.182, "standard_error": 4.896, "cells": 6}, "refractive_index": {"mean": 1.907, "standard_error": 0.004, "cells": 4}, "static_dielectric_constant": {"mean": 13.86, "standard_error": 0.632, "cells": 4}, "tauc_gap_ev": {"mean": 5.486, "standard_error": 0.045, "cells": 4}, "mean_coordination": {"mean": 5.351, "standard_error": 0.039, "cells": 6}, "mean_bond_length_angstrom": {"mean": 1.956, "standard_error": 0.003, "cells": 6}, "formation_energy_ev_per_atom": {"mean": -3.4, "standard_error": 0.004, "cells": 6}, "reuss_lower_bound_on_youngs_modulus_gpa": 137.609, "neighbours": {"Al": {"O": {"number": 4.717, "median_distance_angstrom": 1.811}}, "O": {"Al": {"number": 1.736, "median_distance_angstrom": 1.811}, "Zr": {"number": 1.432, "median_distance_angstrom": 2.133}}, "Zr": {"O": {"number": 6.393, "median_distance_angstrom": 2.133}}}, "spectrum": {"note": "Near and below the gap it includes the defect states that so fast a quench leaves.", "photon_energy_ev": [4.5, 5.0, 5.5, 6.0, 6.5, 7.0, 7.5, 8.0, 8.5], "epsilon_2": [0.0, 0.0, 0.027, 0.298, 1.014, 1.981, 2.859, 3.327, 3.64]}, "notes_on_the_results": {"remarks": ["HSE06's highest filled and lowest empty levels at Γ, which may be a defect's, lie 5.27, 5.48, 5.23, 5.56 eV apart in the cells. It puts the six levels on each side of the gap 1.19 eV further apart, on average, than r²SCAN does.", "Tauc's line is fitted to the cells' mean r²SCAN spectrum of independent electrons, raised by that much, where α is 30,000 to 200,000 cm⁻¹. α first reaches 10,000 cm⁻¹ at 5.70 eV and 100,000 cm⁻¹ at 6.35 eV.", "The cells' own indices are 1.898, 1.915, 1.911, 1.903, and those cells' mean density is 4.240 g/cm³."]}, "run_times": ["melt and quench on the learned potential PET-MAD-S 1.6 (with VASP's single points, to correct its pressure), 6 runs (97 to 102 atoms): 4,311 to 9,813 s each on 4 vCPUs (AMD EPYC).", "r²SCAN+rVV10 relaxation in VASP, 6 runs (97 to 102 atoms): 277 to 813 s each on 16 vCPUs (AMD EPYC).", "r²SCAN response to a field in VASP, 4 runs (97 to 102 atoms): 607 to 1,801 s each on 16 vCPUs (AMD EPYC, Intel Xeon).", "r²SCAN+rVV10 force constants in VASP, 4 runs (97 to 102 atoms): 388 to 607 s each on 16 vCPUs (AMD EPYC).", "r²SCAN+rVV10 elastic constants in VASP, 6 runs (97 to 102 atoms): 540 to 832 s each on 16 vCPUs (AMD EPYC, Intel Xeon).", "HSE06 levels in VASP, 4 runs (97 to 102 atoms): 161 to 235 s each on 16 vCPUs (AMD EPYC).", "r²SCAN optical spectrum in VASP, 4 runs (97 to 102 atoms): 603 to 843 s each on 16 vCPUs (AMD EPYC)."]}